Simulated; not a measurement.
{"film": "Al3Sc", "face": "Al₃Sc(111)", "precursor": "ScCl3", "co_reactants": ["AlH3(N(CH3)3)"], "about": "A calculated cycle of thermal atomic layer deposition (ALD), in growth on one face of the film itself, so it says nothing of nucleation on another material. Its values are calculated, and use a measurement only where they say so. The precursor and the process may never have been tried, and volatility wasn't calculated. * marks an adsorbed species, (g) a gas and (s) a solid. Formulas show which atoms are joined, and no multiple bonds.", "caveat": "In rev-vdW-DF2's tests of this slab with Cl, CO and an adatom, a finer k-mesh than the energies' moved an energy of adsorption by up to 0.03 eV (2.3%), a wider cell (where the site was the same) by 0.04 eV (2.8%), and more held layers by 0.11 eV (7.6%), where the percentages are of those energies' mean size.", "series": ["Thermal ALD on Al₃Sc(111) with AlH3(N(CH3)3), in which the metal's precursor changes", "Thermal ALD on Al₃Sc(111) from ScCl3, in which the co-reactant changes", "Thermal ALD from ScCl3 and AlH3(N(CH3)3), in which the film or its face changes"], "conditions": "ScCl3 at 10 Pa for 2 s, then AlH3(N(CH3)3) at 100 Pa for 10 s, each followed by 5 s in vacuum. Single ScCl3 units are in equilibrium with larger molecules, which are taken to land as such units with no barrier.", "method": {"slab": "The slab was cut from the crystal at rev-vdW-DF2's lattice (a = 4.094 Å), and is 7.3 Å thick, with its lowest 50% of atoms held and Al and Sc outermost. In rev-vdW-DF2 it had the lowest surface energy of 9 endings of 5 low-index faces that aren't polar, each in its smallest cell, at chemical potentials midway between those of the film's equilibria with its two neighbouring solids.", "dft": "Plane-wave PAW DFT in our DFT code. Each adsorbed fragment and each step was calculated alone on a slab about 11 to 14 Å wide. Learned potentials proposed poses and paths, and rev-vdW-DF2 gave the structures and the adsorbates' harmonic vibrations. r²SCAN+rVV10, optB88-vdW and RPBE are single points on those. optB88-vdW is close kin to rev-vdW-DF2, so their agreement shows little. RPBE has no dispersion, and can leave a molecule unbound on those structures, which acts as a false barrier to its landing, so its kinetics means little for bulky precursors.", "network": "The steps were listed by rule: the loss of each ligand, the scissions of small fragments, chosen transfers of H and of ligands, and the ways to volatile products. A step outside that list may be faster. A metal complex or silane that any of our cycles doses is taken only in the pose in which it lands, even where a step makes it on the face. Some have a form that is lower by 0.2 to about 2 eV, so such a step can be far too slow. A larger ligand breaks down only by the one or two routes that a rough search with the learned potential PET-MAD found easiest, and takes H in one order. That choice matters: for one Ru precursor, adding other cycles' carbon fragments cut the growth 7 to 600 times, and the precursor's own deposition thousands of times. The co-reactant by itself runs on all this cycle's steps, which depend on the precursor's ligands, so its own deposit, and whether growth counts as self-limited, can differ greatly between cycles on one face.", "rates": "Harmonic transition-state theory, on the adsorbates' own modes less a saddle's lowest, with those under 50 cm⁻¹ raised to that, and ideal gases with their full entropy. There's no tunnelling, and equivalent paths count once. Diffusion and a molecule's landing in its adsorbed state are assumed to have no barrier. An atom joins or leaves a solid, with no barrier, as a bare adatom. On a flat face a lone one usually lies well above the solid, so the last ligand may leave more easily at a real step or island. A metal atom can also do so with one of the face's O, as at a kink, and in a further run with one halogen. Either can give etching, which may or may not be real. Where DFT's layers of a compound film's own elements, or of Al or Zn, gather into islands, atoms also pass straight between those and the solids, which can speed etching as well as growth, though a step's values are a lone adatom's. Other atoms first have to leave theirs.", "simulation": "Our own mean-field rate equations, with 15 sites a nm² and nothing fitted to measurements, ran from the clean face for up to 100 cycles. Residues can go on building up for thousands, so even a growth that isn't marked as still changing may later fall, or stop. By-products never return, one with a metal, Si or B but no C or H leaves no faster than its vapour pressure in that functional allows (where it isn't also a reactant, and the calculated solids and 100 Pa of O2 can make it up; RPBE's is often many powers of ten above the others', and can give false etching), and the face keeps its structure. In a cycle, residues stay on top and block the face, and a solid that their chemical potentials favour is only noted. The precursor was also run by itself, on the steps that all its cycles on this face share, and once more with its metal's carbides, nitrides, oxides and phosphides free to grow and one atomic layer of the film within reach. Any carbon of its own can also become graphite, with no barrier, in a third such run, and in no other. In those three its own O, and its N except on a nitride, are crowded as its other fragments are. No other solid has a surface of its own, so the model can miss the growth of an oxide that ends a real window. The cycles ended sooner only where they repeated exactly, or were very slow to integrate. Any others are marked as still changing if their deposit varied by over 5% plus 0.005 atoms a nm² in the last 30, unless they swing. A swing's mean can depend on the time steps. The metal and each calculated compound of the film's two elements can grow, with no barrier to nucleation or to mixing, though a bare metal atom reaches a compound only through its pure solid, and one atomic layer of the earlier film can react in each cycle, or in the whole of a reactant's run by itself. Many windows rest on that depth. Bare foreign adatoms that are under 1e-20 a site name no solid, unless the face also holds islands of them, or bare carbon chains.", "crowding": "A fragment's binding weakens as in DFT's layers of it, or of one with the same two or more atoms other than H, and steeply beyond the densest, which a small cell can make too sharp for a large ligand. Any other, and NH3, is raised by the layer's spreading pressure times its van der Waals footprint, and if it's volatile by at most its binding. Any attraction in DFT's layers is left out, unless single atoms gather into islands. A gas with a calculated vapour pressure counts as volatile above 1e-4 Pa, a sharp switch that can itself start or stop the growth. Only this cycle's own layers lend their curves, so another cycle on this face may crowd the same fragment differently. A molecule that may lie on top of the layer takes almost no room, so one that evaporates slowly can pile up past a layer. A metal complex's saddle is raised as its reactants are, and any other by the mean of its two sides. There are no hydrogen bonds between unlike species, so NH3 and H2O are hindered too much. In 5678 of our rev-vdW-DF2 calculations of a fragment or a saddle in a layer of another, made after this rule was chosen, the mean rise was 0.52 eV, and 0.80 eV by this rule, whose mean error was 0.50 eV (77% of the rises' mean size). 40% of those layers were of O, CO, Cl or F, and 75% on pure metals. A full layer can jam, since a step's products need their whole size in it, which can give a false lack of growth. Growth can be very sensitive to those sizes: making one residue 7% smaller cut one cycle's a hundredfold, and giving fragments that differ only in H their own sizes, in place of one, moved some onsets by over 200 K, in several functionals alike. The model also assumes that H crowds only H, that bare metal atoms crowd only each other, that a co-reactant's own O, N, halogen, Si, B, Al or Zn species crowd only each other (but for O beside a halide or oxide precursor), and that all the rest crowd each other. In DFT's layers those groups do crowd each other. The assumption stands in for a real layer's defects and for reactions on top of it, so the groups' amounts can add up to more than a real face holds. One further run has a single group. Where a layer was calculated in two cells, and its lone fragment binds more strongly in the wider one than in the narrower, that gain is left out, as is any smaller repulsion. Once off its Al, the alane's amine is crowded with the precursor's residues, on its own layer's curve, but is raised by at most its binding."}, "checks_against_measurements": ["This model missed our pass mark against published processes (70% of each outcome right, and temperatures within 50 K, better than guessing their median and 75% in order). So did an earlier version, whose cases guided its changes. It ran at its own doses, on flat faces, and is fitted to no case, but wasn't built blind to any. Growth counted, self-limited or not, at any temperature that the paper tried, unless one foreign solid stayed favoured. The figures are rev-vdW-DF2's. Its new cases are too few for a pass. Of 6 processes that grew the metal, it grew it in 3, but all of those are just old cases with one more dose. In 6 that grew an oxide or a nitride, it grew no metal, but nothing else either. For 7 precursors, its temperatures of decomposition were a mean 219 K from the published ones (42% of the absolute temperature; +162 K with its sign), or 120 K (23%; +40 K) if their carbon can become graphite, against 85 K for guessing their median. Many of the published ones are only upper bounds, and one is disputed. On the old cases, which are no test of the changes, it grew the metal in 19 of the 24 that did (RPBE in 4, and rev-vdW-DF2 in 2 if every adsorbate crowds every other), and wrongly in 3 of the 11 that didn't. It was off by 78 K (16%; +58 K) in 18 lowest reported temperatures of growth, against 47 K for guessing, and by 267 K (50%; +255 K) in 8 of decomposition, or 126 K (24%; +37 K) with graphite, against 86 K. Temperatures outside 50 to 650 °C count as those ends, and without graphite 9 of the 15 precursors didn't decompose below 650 °C. Most of the processes that grew the metal burn the ligands of Ru, Rh or Ir, and none confirms the model's growth from a chloride, or of a silicide or an aluminide.", "Against the tabulated enthalpies of 26 whole reactions of 12 precursors (halides, carbonyls and RuO₄), for each molecule of precursor, the mean absolute error was 1.57 eV (47% of the mean size) in rev-vdW-DF2, 1.59 (47%) in r²SCAN+rVV10, 1.94 (57%) in optB88-vdW and 1.76 (52%) in RPBE. Every one was too far uphill in every method, so the methods' spread doesn't show this error. VASP repeated three of them in all but RPBE, and was a further 0.05 to 0.36 eV uphill (2% to 13% of the error). In rev-vdW-DF2, 93 differences between them of over 0.3 eV (5.1 on average) were 15% off, and 95% had the right sign. So rev-vdW-DF2 missed our pass mark (0.5 eV and 15%). For 3 that burn two precursors' ligands, the mean absolute error was 5.53 eV (8.9% of the mean size) in rev-vdW-DF2, 4.46 (7.1%) in r²SCAN+rVV10, 5.67 (9.1%) in optB88-vdW and 4.88 (7.8%) in RPBE. So rev-vdW-DF2 missed our pass mark (the same).", "Against 15 barriers of small molecules on Ru, Rh, Ir and NiAl, derived from measurements (three are those of functionals that match molecular beams, one of them RPBE), the mean absolute error was 0.41 eV (46% of the mean size) in rev-vdW-DF2, 0.50 (55%) in r²SCAN+rVV10, 0.35 (39%) in optB88-vdW and 0.16 (18%) in RPBE. On average rev-vdW-DF2 put the 7 from the gas 0.56 eV (77%) too low, the 5 splittings on the surface 0.29 eV (31%) too low and the 3 recombinations 0.28 eV (22%) too high. In rev-vdW-DF2, 29 differences between them of over 0.2 eV (0.87 on average) were 58% off, and 86% had the right sign. So rev-vdW-DF2 missed our pass mark (0.2 eV and 25%, with differences under 50% off and 85% right in sign). RPBE met it. Trends between faces are barely tested. No measured case had a halogen, a precursor or a large ligand, or was on Mo or a silicide.", "Against 9 binding energies of H, O and small molecules on Ru, Rh and Ir, derived from measurements, the mean absolute error was 0.33 eV (29% of the mean size) in rev-vdW-DF2, 0.49 (43%) in r²SCAN+rVV10, 0.33 (29%) in optB88-vdW and 0.29 (25%) in RPBE. In rev-vdW-DF2, all of them were too strong. RPBE's error is mostly that of NH₃ and two alkanes, which it binds too weakly or not at all. In rev-vdW-DF2, 7 differences between them of over 0.2 eV (0.61 on average) were 25% off, and 100% had the right sign. So rev-vdW-DF2 missed our pass mark (0.2 eV and 25%, with differences under 50% off and 85% right in sign). Trends between faces are barely tested. No measured case had a halogen, a precursor or a large ligand, or was on Mo or a compound."], "this_network": {"fragments": 63, "steps": {"with a saddle": 96, "with no saddle on their lowest proposed path": 3, "with an estimated top": 3, "dropped, since a fragment of theirs falls apart by itself": 1}, "layers": 16}, "how_steps_are_given": "Each functional's list is the reaction energy and the barrier (electronic, in eV), and log10 of the rate constant per second at 200, 300 and 400 °C. All are for the bare face, and count from reactants that lie apart, so crowding changes them. A rate is the constant times each reactant's coverage, and a landing's is for one site at its dose's pressure. The bonds and the prefactor are rev-vdW-DF2's, and the prefactor goes with the electronic barrier at 300 °C. The lists of fastest steps rank only scissions, chosen transfers and desorption, and not additions or most other reverse steps, which may be faster.", "cycle": {"simulation": "rev-vdW-DF2's at 350 °C", "outcome": "the cycles deposit an excess of the co-reactant's metal, off the film's composition, with solid AlN favoured; the co-reactant by itself, from the clean face, goes on depositing its own metal", "its last cycle's balance for each Sc atom, to two figures, without traces but with side reactions, which an endless supply of gas can make huge": "1900 AlH3(N(CH3)3)(g) + 0.59 [ScCl3]2(g) → 0.99 Al3Sc(s) + 1900 Al(s) + 0.19 ScCl3(g) + 3 AlCl(g) + 1900 N(CH3)3(g) + 2900 H2(g)", "route": "One closed route along that cycle's net flows, for one unit of Al3Sc. Others run beside it, so its net reaction needn't be the balance.", "net": {"reaction": "6 AlH3(N(CH3)3)(g) + 1/2 [ScCl3]2(g) → Al3Sc(s) + 3 AlCl(g) + 6 N(CH3)3(g) + 9 H2(g)", "electronic energy, and free energy at 200, 300 and 400 °C with each gas at 1 bar, in eV": {"rev-vdW-DF2": [4.68, -2.6, -4.01, -5.42], "r²SCAN+rVV10": [6.12, -1.17, -2.57, -3.99], "optB88-vdW": [5.56, -1.72, -3.13, -4.54], "RPBE": [3.2, -4.09, -5.49, -6.91]}, "agreement": "The functionals agree on the sign at 300 °C, where they differ by up to 2.92 eV, or 77% of its mean size.", "by_other_methods": {"about": "Enthalpy at 298 K, partly from measurement. The gases and the solid's free atoms are in each method, in Gaussians, with rev-vdW-DF2's vibrations. The atoms condense by their elements' measured enthalpies of sublimation (CRC Handbook, 2000), and a compound forms from its elements in rev-vdW-DF2. It has no spin–orbit coupling, whose lowering of a heavy atom would put deposition further downhill. No rate or simulation uses it. Against the tabulated enthalpies of 12 reductions of gaseous halides and oxides by H₂, the mean absolute error was 0.46 eV (20% of the mean size) in ωB97M-V, 0.55 (23%) in ωB97M(2) and 0.35 (15%) in CCSD(T). So ωB97M-V missed our pass mark (0.5 eV and 15%). On the 26 reactions by which the slabs' methods were checked, the mean absolute error was 0.72 eV (21% of the mean size) in ωB97M-V, 0.85 (25%) in ωB97M(2) and 0.32 (9.4%) in CCSD(T). On the 3 that burn ligands, the mean absolute error was 1.68 eV (2.7% of the mean size) in ωB97M-V, 1.68 (2.7%) in ωB97M(2) and 0.32 (2.1%) in CCSD(T) (on the 1 that gave a value). No scored case had Rh or Ir.", "enthalpy_at_25_°C_eV": {"CCSD(T)": 5.51, "ωB97M-V": 5.17, "ωB97M(2)": 5.42}}}, "doses": [{"dose": "ScCl3", "sum": "1/2 [ScCl3]2(g) → ScCl3*", "steps": [{"step": "[ScCl3]2(g) → 2 ScCl3*", "times": "1/2", "rev-vdW-DF2": [-3.95, 0.0, 3.7, 3.6, 3.6], "r²SCAN+rVV10": [-4.1, 0.0, 3.7, 3.6, 3.6], "optB88-vdW": [-4.06, 0.0, 3.7, 3.6, 3.6], "RPBE": [-2.06, 0.0, 3.7, 3.5, 2.4]}]}, {"dose": "AlH3(N(CH3)3)", "sum": "6 AlH3(N(CH3)3)(g) + ScCl3* → Al3Sc(s) + 3 AlCl(g) + 6 N(CH3)3(g) + 9 H2(g)", "steps": [{"step": "AlH3(N(CH3)3)(g) → AlH3(N(CH3)3)*", "times": "6", "rev-vdW-DF2": [-1.5, 0.0, 4.9, 4.9, 4.9], "r²SCAN+rVV10": [-1.63, 0.0, 4.9, 4.9, 4.9], "optB88-vdW": [-1.5, 0.0, 4.9, 4.9, 4.9], "RPBE": [-0.69, 0.0, 4.9, 4.9, 4.9]}, {"step": "AlH3(N(CH3)3)* → AlH2(N(CH3)3)* + H*", "times": "6", "note": "Its lowest proposed path had no saddle. Any further barrier is the height of a pose on that path over the lowest one.", "rev-vdW-DF2": [-0.47, 0.0, 13.0, 13.1, 13.1], "r²SCAN+rVV10": [-0.5, 0.0, 13.0, 13.1, 13.1], "optB88-vdW": [-0.45, 0.0, 13.0, 13.1, 13.1], "RPBE": [-0.44, 0.0, 13.0, 13.1, 13.1], "log10_prefactor": 13.1}, {"step": "AlH2(N(CH3)3)* → AlH(N(CH3)3)* + H*", "times": "3", "rev-vdW-DF2": [-0.03, 0.39, 9.3, 10.0, 10.4], "r²SCAN+rVV10": [-0.12, 0.34, 9.9, 10.5, 10.8], "optB88-vdW": [0.01, 0.45, 8.8, 9.5, 10.0], "RPBE": [0.03, 0.42, 9.1, 9.8, 10.3], "bonds_at_the_saddle": "Al–H 1.98 Å", "log10_prefactor": 13.4}, {"step": "AlH2(N(CH3)3)* → AlH2* + N(CH3)3*", "times": "3", "rev-vdW-DF2": [0.05, 0.64, 7.2, 8.3, 9.1], "r²SCAN+rVV10": [0.08, 0.75, 6.0, 7.3, 8.3], "optB88-vdW": [0.04, 0.62, 7.4, 8.5, 9.3], "RPBE": [0.19, 0.53, 8.3, 9.2, 9.9], "bonds_at_the_saddle": "Al–N 3.46 Å", "log10_prefactor": 13.9}, {"step": "AlH(N(CH3)3)* → Al(N(CH3)3)* + H*", "times": "3", "rev-vdW-DF2": [-0.27, 0.31, 10.3, 10.9, 11.2], "r²SCAN+rVV10": [-0.46, 0.19, 11.6, 11.9, 12.1], "optB88-vdW": [-0.26, 0.33, 10.1, 10.6, 11.0], "RPBE": [-0.33, 0.32, 10.2, 10.7, 11.1], "bonds_at_the_saddle": "Al–H 2.30 Å", "log10_prefactor": 13.6}, {"step": "Al(N(CH3)3)* → Al* + N(CH3)3*", "times": "3", "rev-vdW-DF2": [0.03, 0.62, 7.4, 8.5, 9.2], "r²SCAN+rVV10": [0.16, 0.83, 5.1, 6.6, 7.7], "optB88-vdW": [0.01, 0.6, 7.6, 8.6, 9.4], "RPBE": [0.2, 0.52, 8.5, 9.4, 10.0], "bonds_at_the_saddle": "Al–N 3.21 Å", "log10_prefactor": 13.9}, {"step": "N(CH3)3* → N(CH3)3(g)", "times": "6", "rev-vdW-DF2": [1.02, 1.02, 6.6, 8.2, 9.4], "r²SCAN+rVV10": [1.1, 1.1, 5.8, 7.6, 8.8], "optB88-vdW": [1.09, 1.09, 5.9, 7.6, 8.9], "RPBE": [0.22, 0.22, 13.0, 13.1, 13.1], "log10_prefactor": 17.2}, {"step": "ScCl3* → ScCl2* + Cl*", "rev-vdW-DF2": [0.65, 0.69, 5.3, 6.6, 7.5], "r²SCAN+rVV10": [0.67, 0.73, 4.9, 6.2, 7.2], "optB88-vdW": [0.69, 0.72, 5.0, 6.4, 7.3], "RPBE": [0.68, 0.7, 5.2, 6.5, 7.5], "bonds_at_the_saddle": "Sc–Cl 3.60 Å", "log10_prefactor": 12.7}, {"step": "ScCl2* → ScCl* + Cl*", "rev-vdW-DF2": [0.86, 0.86, 3.5, 5.1, 6.2], "r²SCAN+rVV10": [0.91, 0.93, 2.7, 4.5, 5.7], "optB88-vdW": [0.89, 0.89, 3.2, 4.9, 6.0], "RPBE": [0.91, 0.91, 3.0, 4.7, 5.9], "bonds_at_the_saddle": "Sc–Cl 3.76 Å", "log10_prefactor": 12.6}, {"step": "ScCl* → Sc* + Cl*", "rev-vdW-DF2": [0.99, 0.99, 2.1, 3.9, 5.2], "r²SCAN+rVV10": [1.09, 1.1, 0.9, 2.9, 4.3], "optB88-vdW": [1.01, 1.01, 1.8, 3.7, 5.0], "RPBE": [1.07, 1.07, 1.3, 3.3, 4.7], "bonds_at_the_saddle": "Sc–Cl 4.44 Å", "log10_prefactor": 12.6}, {"step": "AlH2* + Cl* → AlH2Cl*", "times": "3", "rev-vdW-DF2": [0.33, 0.37, 8.4, 9.1, 9.6], "r²SCAN+rVV10": [0.28, 0.39, 8.2, 8.9, 9.4], "optB88-vdW": [0.32, 0.37, 8.5, 9.1, 9.6], "RPBE": [0.11, 0.31, 9.0, 9.6, 10.0], "bonds_at_the_saddle": "Al–Cl 2.39 Å", "log10_prefactor": 12.3}, {"step": "AlH2Cl* → AlHCl* + H*", "times": "3", "rev-vdW-DF2": [-0.46, 0.0, 13.0, 13.1, 13.1], "r²SCAN+rVV10": [-0.5, 0.0, 13.0, 13.1, 13.1], "optB88-vdW": [-0.44, 0.0, 13.0, 13.1, 13.1], "RPBE": [-0.43, 0.0, 13.0, 13.1, 13.1], "bonds_at_the_saddle": "Al–H 2.20 Å", "log10_prefactor": 13.1}, {"step": "AlHCl* → AlCl* + H*", "times": "3", "rev-vdW-DF2": [-0.11, 0.42, 9.1, 9.8, 10.4], "r²SCAN+rVV10": [-0.26, 0.33, 10.1, 10.6, 11.0], "optB88-vdW": [-0.08, 0.46, 8.7, 9.5, 10.1], "RPBE": [-0.21, 0.35, 9.8, 10.4, 10.9], "bonds_at_the_saddle": "Al–H 2.32 Å", "log10_prefactor": 13.5}, {"step": "AlCl* → AlCl(g)", "times": "3", "rev-vdW-DF2": [2.0, 2.0, -4.9, -1.3, 1.1], "r²SCAN+rVV10": [2.52, 2.52, -10.4, -5.9, -2.7], "optB88-vdW": [1.95, 1.95, -4.3, -0.8, 1.6], "RPBE": [1.8, 1.8, -2.7, 0.4, 2.7], "log10_prefactor": 16.3}, {"step": "2 H* → H2*", "times": "9", "note": "Its top is the highest of several saddles.", "rev-vdW-DF2": [0.59, 1.05, 2.3, 4.3, 5.6], "r²SCAN+rVV10": [0.71, 1.14, 1.3, 3.5, 4.9], "optB88-vdW": [0.6, 1.1, 1.8, 3.8, 5.2], "RPBE": [0.52, 1.03, 2.5, 4.4, 5.8], "bonds_at_the_saddle": "H–H 1.01 Å", "log10_prefactor": 13.5}, {"step": "H2* → H2(g)", "times": "9", "rev-vdW-DF2": [0.28, 0.28, 11.8, 12.1, 12.3], "r²SCAN+rVV10": [0.3, 0.3, 11.5, 11.9, 12.2], "optB88-vdW": [0.27, 0.27, 11.9, 12.2, 12.4], "RPBE": [0.09, 0.09, 13.0, 13.1, 13.1], "log10_prefactor": 14.6}, {"step": "Sc* → Sc(s)", "reaction_energy_eV": {"rev-vdW-DF2": -0.43, "r²SCAN+rVV10": -0.4, "optB88-vdW": -0.45, "RPBE": -0.41}}, {"step": "1/3 Sc(s) + Al* → 1/3 Al3Sc(s)", "times": "3", "reaction_energy_eV": {"rev-vdW-DF2": -0.69, "r²SCAN+rVV10": -0.7, "optB88-vdW": -0.63, "RPBE": -0.69}}]}]}, "competing_reactions": {"fastest_steps_of_each_reactant_and_ligand": {"ScCl3*": [{"step": "ScCl3* → ScCl2* + Cl*", "values": "as above"}, {"step": "ScCl3* + Al* → ScCl2* + AlCl*", "rev-vdW-DF2": [0.73, 0.93, 2.9, 4.6, 5.8], "r²SCAN+rVV10": [0.68, 0.94, 2.7, 4.5, 5.7], "optB88-vdW": [0.78, 0.96, 2.5, 4.3, 5.6], "RPBE": [0.44, 0.73, 5.0, 6.3, 7.3], "bonds_at_the_saddle": "Sc–Cl 4.55 Å, Cl–Al 2.20 Å", "log10_prefactor": 12.8}, {"step": "ScCl3* + AlH2* → AlH2Cl* + ScCl2*", "note": "Its top is the highest of several saddles.", "rev-vdW-DF2": [0.98, 0.98, 2.6, 4.5, 5.9], "r²SCAN+rVV10": [0.95, 0.95, 3.0, 4.8, 6.1], "optB88-vdW": [1.01, 1.01, 2.3, 4.3, 5.6], "RPBE": [0.79, 0.79, 4.6, 6.2, 7.2], "bonds_at_the_saddle": "Sc–Cl 2.62 Å, Cl–Al 2.94 Å", "log10_prefactor": 13.1}, {"step": "ScCl3* → ScCl3(g)", "rev-vdW-DF2": [2.97, 2.97, -13.3, -8.0, -4.3], "r²SCAN+rVV10": [3.12, 3.12, -14.9, -9.3, -5.4], "optB88-vdW": [3.06, 3.06, -14.2, -8.7, -4.9], "RPBE": [1.82, 1.82, -1.0, 2.2, 4.4], "log10_prefactor": 18.2}], "AlH3(N(CH3)3)*": [{"step": "AlH3(N(CH3)3)* → AlH2(N(CH3)3)* + H*", "values": "as above"}, {"step": "AlH3(N(CH3)3)* → AlH3* + N(CH3)3*", "rev-vdW-DF2": [-0.04, 0.65, 7.0, 8.2, 9.0], "r²SCAN+rVV10": [-0.02, 0.76, 5.9, 7.2, 8.2], "optB88-vdW": [-0.02, 0.63, 7.3, 8.4, 9.2], "RPBE": [0.14, 0.52, 8.5, 9.4, 10.0], "bonds_at_the_saddle": "Al–N 3.50 Å", "log10_prefactor": 13.9}, {"step": "AlH3(N(CH3)3)* → AlH3(N(CH3)3)(g)", "rev-vdW-DF2": [1.5, 1.5, 1.8, 4.4, 6.2], "r²SCAN+rVV10": [1.63, 1.63, 0.4, 3.3, 5.3], "optB88-vdW": [1.5, 1.5, 1.8, 4.4, 6.2], "RPBE": [0.69, 0.69, 10.4, 11.5, 12.2], "log10_prefactor": 17.6}], "N(CH3)3*": [{"step": "N(CH3)3* → N(CH3)3(g)", "values": "as above"}, {"step": "N(CH3)3* → CH3N(CH2)CH3* + H*", "rev-vdW-DF2": [-0.01, 1.23, 1.7, 3.7, 5.1], "r²SCAN+rVV10": [-0.04, 1.33, 0.7, 2.8, 4.4], "optB88-vdW": [0.0, 1.29, 1.1, 3.2, 4.7], "RPBE": [0.23, 1.42, -0.2, 2.1, 3.7], "bonds_at_the_saddle": "C–H 1.65 Å", "log10_prefactor": 14.6}]}, "the_precursor_alone": {"about": "One dose and purge of the precursor on the clean face at 400 °C, in rev-vdW-DF2's simulation.", "gases_given_off_less_taken_up_per_nm2": {"[ScCl3]2(g)": -1.3, "AlCl(g)": 0.061, "ScCl3(g)": 0.026}, "left_on_each_nm2": {"ScCl3*": 2.5, "Al*": 0.25}, "one_of_its_routes": "[ScCl3]2(g) → 2 ScCl3*", "steps": [{"step": "[ScCl3]2(g) → 2 ScCl3*", "values": "as above"}]}, "by_thermodynamics": {"about": "Each reactant's most favourable overall reaction by itself or with the film, whatever its rate, among the calculated solids and this network's gases, by rev-vdW-DF2's free energy at 300 °C.", "ScCl3": {"reaction": "[ScCl3]2(g) → 2 ScCl3(s)", "electronic energy, and free energy at 200, 300 and 400 °C with each gas at 1 bar, in eV": {"rev-vdW-DF2": [-2.75, -1.5, -1.25, -1.01], "r²SCAN+rVV10": [-3.13, -1.87, -1.63, -1.38], "optB88-vdW": [-3.13, -1.88, -1.63, -1.39], "RPBE": [-0.75, 0.51, 0.75, 1.0]}, "agreement": "The functionals disagree on the sign at 300 °C, where they differ by up to 2.38 eV, or 181% of its mean size."}, "AlH3(N(CH3)3)": {"reaction": "Al3Sc(s) + AlH3(N(CH3)3)(g) → Al4C3(s) + ScN(s) + 6 H2(g)", "electronic energy, and free energy at 200, 300 and 400 °C with each gas at 1 bar, in eV": {"rev-vdW-DF2": [-2.34, -5.94, -6.46, -7.01], "r²SCAN+rVV10": [-2.58, -6.18, -6.71, -7.25], "optB88-vdW": [-2.86, -6.46, -6.99, -7.53], "RPBE": [-0.95, -4.55, -5.07, -5.62]}, "agreement": "The functionals agree on the sign at 300 °C, where they differ by up to 1.92 eV, or 30% of its mean size."}}, "decomposition_in_the_gas": {"method": "Single points in Gaussian bases in our DFT code, on PBE0-D3(BJ) structures, for the single steps that a search with the learned potential OrbMol-v2 found likeliest. Saddles have transition-state theory's rates, and bonds that break without one a ceiling, from rejoining at every collision. The rates are for 10 Pa of the vapour in 100 Pa of N2, and are forward ones alone, so less is lost where the products rejoin. Surfaces, chains and routes of several steps aren't counted, and can be far faster. Against 5 measured rates of silanes' and aluminium alkyls' eliminations at high pressure, the rates were off by a mean factor of 18.1 in ωB97M-V, 19.8 in PBE0-D3(BJ) and 86.0 in r²SCAN-D4. As free-energy barriers, in ωB97M-V, 8 differences between them of over 0.2 eV (0.68 on average) were 29% off, and 100% had the right sign. So ωB97M-V missed our pass mark (tenfold, with differences under 50% off and 85% right in sign). No transition metal's rate was checked, nor the slowing at low pressure. These rates aren't in the simulation.", "ScCl3": {"fastest_at_400_°C": "ScCl3 → ScCl2 + Cl", "doubts": ["Some of these results are doubtful; see the notes after them."], "log10 of the calculated channels' forward rate per second at 200, 300 and 400 °C": {"ωB97M-V": [-44.1, -33.1, -25.4], "PBE0-D3(BJ)": [-44.3, -33.2, -25.5], "r²SCAN-D4": [-45.4, -34.1, -26.3], "ωB97M(2)": [-45.1, -33.9, -26.1], "CCSD(T)": [-46.0, -34.6, -26.7]}, "notes_on_the_results": {"doubts": ["These are the rates of the route through single ScCl3 alone, and neither the vapour's rate nor a ceiling on it: at 300 °C it's mostly oligomers, which may decompose far faster by themselves.", "The splitting of Sc2Cl6 isn't counted as decomposition. In ωB97M-V, under 0.1% of the formula units in 10 Pa are single ScCl3 at 100 °C, and 5.1% at 400 °C. The total lacks their reactions with each other, and the oligomers' own channels."]}}, "AlH3(N(CH3)3)": {"fastest_at_400_°C": "AlH3(N(CH3)3) → AlH3 + N(CH3)3", "log10 of a ceiling on the calculated channels' forward rate per second at 200, 300 and 400 °C": {"ωB97M-V": [2.3, 4.2, 5.3], "PBE0-D3(BJ)": [2.3, 4.2, 5.3], "r²SCAN-D4": [2.0, 4.1, 5.2], "ωB97M(2)": [2.2, 4.2, 5.3], "CCSD(T)": [2.1, 4.1, 5.3]}}}}, "simulated_growth": {"about": "Simulated every 25 °C. Growth is the metal's atoms a nm² in the last cycle, and counts from 0.15. It's unlimited, as in chemical vapour deposition, if it's over 30 or if a dose of the precursor by itself still deposits over a quarter as much after 200 to 1,900 s of it, on the shared steps, which lack any traps or routes that this cycle's add. That deposit may then still be changing, by tenfold or more. What one reactant deposits otherwise is named at about that share, and etching is a net loss of the metal. Such rates assume an endless supply of gas. Self-limited growth needn't be saturated, since the cycle may clear the residues that stop a reactant by itself. A window is where growth is self-limited, the metal's share of the deposit is within 9 at.% of the film's, the precursor doesn't go on depositing with its residues, and no foreign solid is named. One is named only if it's favoured at the end of every dose (in unlimited growth, of the precursor's), among the elements and the incomplete set of compounds, nearly all binary, that were calculated. The face also has to hold over one atom a nm² of each of its foreign elements, even if only in whole ligands, so a solid may be favoured within a window too. Of several, the one that gains most for each of its atoms is named, though another may be more stable. All four functionals put every checked deposition from a halide, a carbonyl or RuO4 too far uphill, by about half of its enthalpy's mean size, so a lack of growth, or etching, may be false even where they agree.", "doubt": "In rev-vdW-DF2 ScCl3's dose is over 10,000 times its vapour pressure at 50 to 350 °C, so it would probably just condense there. The model doesn't let it, so any growth there may be false. Near or below the simulated amounts of N*, DFT's layers rebuild the face or react, so their saturation is unsure, and a real face may go on reacting.", "rev-vdW-DF2": {"outcomes": {"50 to 250 °C": "the cycles deposit an excess of the co-reactant's metal; the co-reactant by itself, from the clean face, goes on depositing its own metal", "275 °C": "the cycles deposit an excess of the co-reactant's metal", "300 °C": "the cycles deposit an excess of the co-reactant's metal, with solid AlN favoured", "325 °C": "the cycles deposit an excess of the co-reactant's metal, with solid AlN favoured; the co-reactant by itself, from the clean face, goes on depositing its own metal", "350 to 400 °C": "the cycles deposit an excess of the co-reactant's metal, off the film's composition, with solid AlN favoured; the co-reactant by itself, from the clean face, goes on depositing its own metal", "425 to 525 °C": "the cycles deposit an excess of the co-reactant's metal, off the film's composition, with solid AlN favoured; a dose converts or removes nearly all of the main solid within reach, so the amounts may depend on that assumed depth; the co-reactant by itself, from the clean face, goes on depositing its own metal", "550 to 650 °C": "the cycles deposit an excess of the co-reactant's metal, off the film's composition, with solid ScN favoured; a dose converts or removes nearly all of the main solid within reach, so the amounts may depend on that assumed depth; the co-reactant by itself, from the clean face, goes on depositing its own metal"}, "°C": [100, 150, 200, 250, 300, 350, 400], "Sc in a cycle": [0, 0, 0.03, 0.029, 0.03, 0.28, 3.6], "Al in a cycle": [230000, 2000000, 9100000, 12000000, 12000000, 530, 1200], "Sc from the precursor alone": [0, 0, 0, 0, 0, 0, 0], "atoms from AlH3(N(CH3)3) alone, in one dose after a long exposure of the clean face": [230000, 2000000, 9000000, 8400000, 0, 99, 6300], "still_changing_in_the_last_cycle": "350 to 425 °C"}, "r²SCAN+rVV10": {"outcomes": {"50 to 350 °C": "the cycles deposit an excess of the co-reactant's metal; the co-reactant by itself, from the clean face, goes on depositing its own metal", "375 to 425 °C": "the cycles deposit an excess of the co-reactant's metal, with solid AlN favoured; the co-reactant by itself, from the clean face, goes on depositing its own metal", "450 to 525 °C": "the cycles deposit an excess of the co-reactant's metal, off the film's composition, with solid AlN favoured; the co-reactant by itself, from the clean face, goes on depositing its own metal", "550 to 600 °C": "the cycles deposit an excess of the co-reactant's metal, off the film's composition, with solid AlN favoured; a dose converts or removes nearly all of the main solid within reach, so the amounts may depend on that assumed depth; the co-reactant by itself, from the clean face, goes on depositing its own metal", "625 to 650 °C": "the cycles deposit an excess of the co-reactant's metal, off the film's composition, with solid ScN favoured; a dose converts or removes nearly all of the main solid within reach, so the amounts may depend on that assumed depth; the co-reactant by itself, from the clean face, goes on depositing its own metal"}, "°C": [100, 150, 200, 250, 300, 350, 400], "Sc in a cycle": [0, 0, 0, 0.014, 0.01, 0.031, 0.03], "Al in a cycle": [64000, 690000, 4200000, 12000000, 12000000, 11000000, 25000], "Sc from the precursor alone": [0, 0, 0, 0, 0, 0, 0], "atoms from AlH3(N(CH3)3) alone, in one dose after a long exposure of the clean face": [64000, 690000, 4200000, 12000000, 29, 13, 27], "still_changing_in_the_last_cycle": "400 to 425 and 475 to 500 °C"}, "optB88-vdW": {"outcomes": {"50 to 225 °C": "the cycles deposit an excess of the co-reactant's metal; the co-reactant by itself, from the clean face, goes on depositing its own metal", "250 to 275 °C": "the cycles deposit an excess of the co-reactant's metal, off the film's composition", "300 to 350 °C": "the cycles deposit an excess of the co-reactant's metal, off the film's composition, with solid AlN favoured", "375 °C": "growth, off the film's composition, with solid AlN favoured; the co-reactant by itself, from the clean face, goes on depositing its own metal", "400 °C": "growth, with solid AlN favoured; the co-reactant by itself, from the clean face, goes on depositing its own metal", "425 to 550 °C": "the cycles deposit an excess of the co-reactant's metal, off the film's composition, with solid AlN favoured; a dose converts or removes nearly all of the main solid within reach, so the amounts may depend on that assumed depth; the co-reactant by itself, from the clean face, goes on depositing its own metal", "575 to 650 °C": "the cycles deposit an excess of the co-reactant's metal, off the film's composition, with solid ScN favoured; a dose converts or removes nearly all of the main solid within reach, so the amounts may depend on that assumed depth; the co-reactant by itself, from the clean face, goes on depositing its own metal"}, "°C": [100, 150, 200, 250, 300, 350, 400], "Sc in a cycle": [0, 0, 0.055, 0.16, 0.27, 0.64, 3.9], "Al in a cycle": [29000, 300000, 1800000, 6700000, 12000000, 110, 18], "Sc from the precursor alone": [0, 0, 0, 0, 0, 0, 0], "atoms from AlH3(N(CH3)3) alone, in one dose after a long exposure of the clean face": [29000, 300000, 1800000, 0, 0, 0, 11], "still_changing_in_the_last_cycle": "350 to 425 and 475 to 500 °C"}, "RPBE": {"outcomes": {"50 to 300 °C": "the cycles deposit an excess of the co-reactant's metal; the co-reactant by itself, from the clean face, goes on depositing its own metal", "325 to 350 °C": "the cycles deposit an excess of the co-reactant's metal, off the film's composition; the co-reactant by itself, from the clean face, goes on depositing its own metal", "375 to 650 °C": "the cycles deposit an excess of the co-reactant's metal, off the film's composition; a dose converts or removes nearly all of the main solid within reach, so the amounts may depend on that assumed depth; the co-reactant by itself, from the clean face, goes on depositing its own metal"}, "°C": [100, 150, 200, 250, 300, 350, 400], "Sc in a cycle": [0, 0.0055, 0.043, 0, 0.096, 1.5, 4.8], "Al in a cycle": [19000, 190000, 1100000, 3800000, 7800000, 9500000, 9100000], "Sc from the precursor alone": [0, 0, 0, 0, 0, 0, 0], "atoms from AlH3(N(CH3)3) alone, in one dose after a long exposure of the clean face": [19000, 180000, 1100000, 3800000, 7800000, 9500000, 9100000]}, "rev-vdW-DF2, if every adsorbate crowds every other": {"50 to 275 °C": "the cycles deposit an excess of the co-reactant's metal; the co-reactant by itself, from the clean face, goes on depositing its own metal", "300 to 400 °C": "the cycles deposit an excess of the co-reactant's metal, off the film's composition; the co-reactant by itself, from the clean face, goes on depositing its own metal", "425 °C": "the cycles deposit an excess of the co-reactant's metal, off the film's composition; a dose converts or removes nearly all of the main solid within reach, so the amounts may depend on that assumed depth; the co-reactant by itself, from the clean face, goes on depositing its own metal", "450 to 575 °C": "the cycles deposit an excess of the co-reactant's metal, off the film's composition, with solid AlN favoured; a dose converts or removes nearly all of the main solid within reach, so the amounts may depend on that assumed depth; the co-reactant by itself, from the clean face, goes on depositing its own metal", "600 to 650 °C": "the cycles deposit an excess of the co-reactant's metal, off the film's composition, with solid ScN favoured; a dose converts or removes nearly all of the main solid within reach, so the amounts may depend on that assumed depth; the co-reactant by itself, from the clean face, goes on depositing its own metal"}, "rev-vdW-DF2, if a metal atom can join or leave the film with one halogen, as at a kink": {"50 to 225 °C": "the cycles deposit an excess of the co-reactant's metal; the co-reactant by itself, from the clean face, goes on depositing its own metal", "250 °C": "the cycles deposit an excess of the co-reactant's metal, off the film's composition; the co-reactant by itself, from the clean face, goes on depositing its own metal", "275 °C": "the cycles deposit an excess of the co-reactant's metal, off the film's composition", "300 °C": "the cycles deposit an excess of the co-reactant's metal, off the film's composition, with solid AlN favoured", "325 °C": "the cycles deposit an excess of the co-reactant's metal, off the film's composition, with solid AlN favoured; the co-reactant by itself, from the clean face, goes on depositing its own metal", "350 to 525 °C": "the cycles deposit an excess of the co-reactant's metal, off the film's composition, with solid AlN favoured; a dose converts or removes nearly all of the main solid within reach, so the amounts may depend on that assumed depth; the co-reactant by itself, from the clean face, goes on depositing its own metal", "550 to 650 °C": "the cycles deposit an excess of the co-reactant's metal, off the film's composition, with solid ScN favoured; a dose converts or removes nearly all of the main solid within reach, so the amounts may depend on that assumed depth; the co-reactant by itself, from the clean face, goes on depositing its own metal"}}, "one_simulated_cycle": {"about": "Cycle 100 of rev-vdW-DF2's simulation at 350 °C, on each nm². Only the largest amounts are given.", "doses": [{"dose": "ScCl3", "gases_given_off_less_taken_up": {"AlCl(g)": 0.42, "[ScCl3]2(g)": -0.17, "ScCl3(g)": 0.044}, "left_after_its_purge": {"N*": 16, "Al*": 14, "ScCl3*": 2.6, "C*": 0.13}, "change_in_solids": {"Al(s)": -0.83, "Al3Sc(s)": 0.14}}, {"dose": "AlH3(N(CH3)3)", "gases_given_off_less_taken_up": {"H2(g)": 800, "AlH3(N(CH3)3)(g)": -530, "N(CH3)3(g)": 530, "AlCl(g)": 0.41, "ScCl3(g)": 0.0083}, "left_after_its_purge": {"N*": 16, "Al*": 14, "ScCl3*": 2.4, "C*": 0.13}, "change_in_solids": {"Al(s)": 530, "Al3Sc(s)": 0.14}}]}, "simulated_window_up_to_400_°C": {"rev-vdW-DF2": "none", "r²SCAN+rVV10": "none", "optB88-vdW": "none", "RPBE": "none", "agreement": "No functional has one.", "rev-vdW-DF2, if every adsorbate crowds every other": "none", "rev-vdW-DF2, if a metal atom can join or leave the film with one halogen, as at a kink": "none"}}